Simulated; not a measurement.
{"formula": "Nb2Mo8Ga", "space_group": "C2/m", "property": "electric field gradients and quadrupole couplings", "method": {"name": "r²SCAN", "program": "dft", "known_error": "In our tests on 74 crystals, 83 quadrupole couplings of various elements lay typically 10% from the measured ones, and within 25% four times in five, though small ones can be far off."}, "notes": ["The gradients are for atoms at rest. Vzz is the tensor's principal value of largest size. A coupling is the size of eQVzz/h, for the isotope's tabulated quadrupole moment Q (Stone, IAEA, INDC(NDS)-0833, 2021). A site's number counts its element's sites in the structure's order."], "values": {"sites": {"Nb": {"Vzz_1e21_V_per_m2": -2.51, "asymmetry": 0.74, "isotope": "93Nb", "quadrupole_coupling_size_MHz": 19.4, "highest_NQR_line_MHz": 3.08}, "Mo1": {"Vzz_1e21_V_per_m2": 2.69, "asymmetry": 0.64, "isotope": "95Mo", "quadrupole_coupling_size_MHz": 1.43, "highest_NQR_line_MHz": 0.401}, "Mo2": {"Vzz_1e21_V_per_m2": 2.51, "asymmetry": 0.31, "isotope": "95Mo", "quadrupole_coupling_size_MHz": 1.34, "highest_NQR_line_MHz": 0.394}, "Mo3": {"Vzz_1e21_V_per_m2": -2.72, "asymmetry": 0.55, "isotope": "95Mo", "quadrupole_coupling_size_MHz": 1.45, "highest_NQR_line_MHz": 0.413}, "Mo4": {"Vzz_1e21_V_per_m2": -7.02, "asymmetry": 0.02, "isotope": "95Mo", "quadrupole_coupling_size_MHz": 3.73, "highest_NQR_line_MHz": 1.12}, "Ga": {"Vzz_1e21_V_per_m2": 2.01, "asymmetry": 0.14, "Vzz_axis": "along b", "isotope": "69Ga", "quadrupole_coupling_size_MHz": 8.3, "highest_NQR_line_MHz": 4.17}}}, "structure": {"cell": {"a": 16.092, "b": 3.19, "c": 7.075, "beta": 105.15}, "sites": [["Nb", "4i", 0.2746, 0, 0.358], ["Mo", "4i", 0.0884, 0, 0.4434], ["Mo", "4i", 0.1761, 0, 0.9103], ["Mo", "4i", 0.3618, 0, 0.82], ["Mo", "4i", 0.4554, 0, 0.2786], ["Ga", "2a", 0, 0, 0]], "relaxed_in": "r²SCAN", "starting_structure": "a calculated one from the Alexandria database"}, "ground_state": {"method": "r²SCAN", "program": "dft", "energy_above_hull_meV_per_atom": 96, "magnetic_order": "none"}, "notes_on_the_results": {"notes": ["By Löwdin's projections, Ga's p orbital along the axis of Vzz holds 0.76 electrons, and the two across it 0.86 each on average. These counts move charge from anions to cations, so they compare only between sites with like neighbours, and to about 0.03 electron. In our tests an imbalance of under 0.2 electron followed the gradient poorly.", "At Nb, Mo1, Mo2, Mo3 and Mo4, a coarser mesh of k-points may change the gradient by up to a quarter, or by 0.04 × 10²¹ V/m² where it is small."]}, "run_times": {"this_property": ["r²SCAN single point with electric field gradients, 2 runs (11 atoms): 11 s (560 k-points) and 42 s (1,323 k-points) on 16 vCPUs.", "r²SCAN single point (11 atoms, 560 k-points): 16 s on 16 vCPUs (AMD EPYC).", "Together these used 18 vCPU-minutes."]}}